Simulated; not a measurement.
{"formula": "KPbCuCl6", "space_group": "C2", "property": "refractive index and optical absorption", "method": {"name": "r²SCAN+rVV10 by independent particles, moved to HSE06's gap, without excitons, local fields, phonons or spin–orbit coupling", "program": "dft", "known_error": "We have no test on magnets, and in our tests on 54 other crystals with direct gaps over 1.2 eV, it missed the refractive index measured below the gap by 3% on average."}, "notes": ["The onsets share the error of HSE06's gap. In our tests on 44 magnetic insulators of 3d metals, HSE06 missed the measured gap, mostly an edge of absorption, by 0.7 eV on average, and was usually too wide.", "The remaining notes are on the crystal's structure and ground state.", "r²SCAN binds monovalent Cu in halides too weakly against divalent Cu and the metal, by 0.3 to 0.5 eV for each Cu atom in our tests against measurement. So it makes the real CuCl, CuBr and CuI unstable, and halides with less Cu too stable.", "Without a U, the gap in r²SCAN+rVV10 of a compound with moments on an open d shell can be several times too narrow.", "r²SCAN+rVV10 can choose the wrong magnetic order, or give one to a crystal that really has none."], "caution": "Some of these results are doubtful; see the notes after them.", "structure": {"cell": {"a": 7.081, "b": 10.943, "c": 6.639, "beta": 96.18}, "sites": [["K", "2a", 0, 0, 0], ["Pb", "2b", 0, 0.3398, 0.5], ["Cu", "2b", 0, 0.6897, 0.5], ["Cl", "4c", 0.1271, 0.5434, 0.7207], ["Cl", "4c", 0.1715, 0.8356, 0.6891], ["Cl", "4c", 0.2, 0.2022, 0.7656]], "relaxed_in": "r²SCAN+rVV10", "starting_structure": "a calculated one from the Alexandria database"}, "values": {"refractive_index_at_long_wavelengths": 2.13, "electronic_permittivity": 4.53, "refractive_index_at_589_nm": 2.28, "refractive_index_at_589_nm_by_polarisation": {"at 23° from c": 2.07, "at 29° from a": 2.26, "along b": 2.49}, "birefringence_at_long_wavelengths": 0.394, "birefringence_at_589_nm": 0.42, "abbe_number": null, "onset_of_direct_absorption_at_1_per_μm_eV": 1.01, "onset_above_band_gap_eV": 0.14, "onset_of_direct_absorption_at_10_per_μm_eV": 1.01, "direct_absorption_at_589_nm_per_μm": 5.7, "efficiency_of_an_ideal_solar_cell_0.5_μm_thick_by_direct_absorption_percent": 15.4}, "ground_state": {"method": "r²SCAN+rVV10", "program": "dft", "energy_above_hull_meV_per_atom": 94, "magnetic_order": "antiferromagnetic"}, "notes_on_the_results": {"notes": ["Every transition is moved up by 0.56 eV, which makes the least direct gap 1.01 eV, as in HSE06. The band gap in HSE06 is 0.87 eV, and without phonons nothing is absorbed between the two.", "The transition across r²SCAN+rVV10's least direct gap is forbidden or nearly so: its Kane energy 2|p|²/m is under 0.01 eV. No transition at that point up to 3.0 eV higher has a mean Kane energy of 1 eV. But absorption is strong just above that gap, so the transition across the least direct gap doesn't describe the edge.", "Up to 8 eV, the mean ε₂, smoothed by 0.1 eV, has peaks of 3.7 at 3.3 eV, 2.8 at 4.7 eV, 1.5 at 5.9 eV and 1.7 at 6.5 eV.", "Light of 589 nm lies above the direct gap, so the index there is the real part of a complex one, which we haven't tested and which can change fast with the wavelength. The mean index rises by 0.0335 from 656 to 486 nm, for an Abbe number of 37.6, which doesn't count, since the crystal absorbs at or near those wavelengths.", "Sunlight (AM1.5G) offers 52.1 mA/cm² above the band gap of 0.87 eV, of which a film 500 nm thick on a mirror, with no reflection at its front, absorbs 29.3 by direct transitions. With only the radiative loss of a perfect absorber with that gap, a film's efficiency would be 15.4%. That is as uncertain as the absorption near the edge.", "The shift exceeds the gap that it corrects, so the strength of the absorption near the edge is uncertain. Where that absorption is strong, the index is uncertain too, even at long wavelengths. In a magnet one shift for all transitions is crude, and those within an ion's own shell, which colour many such crystals, are missing. If p, d or f levels of Pb form a band edge, spin–orbit coupling mixes them, which can brighten a weak or forbidden transition, though not one that parity forbids."]}, "run_times": {"this_property": ["HSE06 single point with band energies (18 atoms, 18 k-points, bands at 4 k-points, spin-polarised): 70 s on 16 vCPUs (Intel Xeon).", "HSE06 single point with band energies (18 atoms, 18 k-points, bands at 4 k-points, spin-polarised): 64 s on 32 vCPUs (Intel Xeon).", "PBEsol+U single point, 2 runs (18 atoms, 9 k-points, spin-polarised): 13 to 17 s each on 4 vCPUs (Intel Xeon).", "PBEsol+U search for the lowest filling of the orbitals (18 atoms, 9 k-points, spin-polarised, light settings): 19 s on 4 vCPUs (Intel Xeon).", "r²SCAN+rVV10 single point with independent-particle optics (18 atoms, 180 k-points, 175 bands, k·p interpolation between the k-points, spin-polarised): 3.5 min on 16 vCPUs (Intel Xeon).", "r²SCAN+rVV10 single point with independent-particle optics (18 atoms, 180 k-points, 1 k-point for the optics, 24 empty bands, spin-polarised): 5.7 min on 16 vCPUs (Intel Xeon).", "Together these used 3.4 vCPU-hours."]}}